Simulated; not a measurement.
{"formula": "CaMoO4", "space_group": "C2/m", "property": "infrared spectrum", "method": {"name": "r²SCAN, from the harmonic vibrations at Γ and the Born charges", "program": "dft", "known_error": "In our tests of r²SCAN on 200 measured infrared and Raman lines of 41 crystals, half of the frequencies were within 1.6% and nine in ten within 7%, soft ones worst, but no intensity was compared with a measurement."}, "notes": ["By symmetry, the optical modes are 19Ag + 17Bg, seen in Raman spectra alone; and 14Au + 19Bu, seen in infrared spectra alone.", "Only a few kinds of bond are examined in naming a mode's motion, so it may also stretch others.", "The lines are at their harmonic, transverse frequencies, and a negative one is imaginary. Stability away from Γ wasn't calculated. Intensities are areas, averaged over directions and for a mole of the formula as it's written. A relative one has the largest as 100, and is null where symmetry forbids the line. Brackets give the direction of the field that is absorbed. Only the main shares of the kinetic energy are given.", "The remaining notes are on the crystal's structure and ground state.", "In a wide-gap oxide of Ti, V, Nb, Ta, Mo or W, the gap in r²SCAN is typically 0 to 15% below the measured edge of absorption, by our tests."], "caution": "Some of these results are doubtful; see the notes after them.", "structure": {"cell": {"a": 10.997, "b": 10.059, "c": 7.465, "beta": 103.58}, "sites": [["Ca", "4g", 0, 0.1879, 0], ["Ca", "4i", 0.2117, 0, 0.3663], ["Mo", "4h", 0, 0.25, 0.5], ["Mo", "4i", 0.2684, 0, 0.9029], ["O", "4i", 0.1453, 0, 0.0316], ["O", "4i", 0.202, 0, 0.6658], ["O", "8j", 0.0445, 0.1551, 0.3218], ["O", "8j", 0.1272, 0.3491, 0.6037], ["O", "8j", 0.1418, 0.3566, 0.0397]], "relaxed_in": "r²SCAN", "starting_structure": "a guess, made by putting other elements into another crystal's structure, and relaxing or resizing it with learned potentials"}, "values": {"infrared_active_lines": 33, "strongest_line_cm-1": 735, "its_intensity_km_per_mol": 716, "total_intensity_km_per_mol": 3944, "highest_polar_longitudinal_frequency_cm-1": 997, "lines": [{"frequency_cm-1": -7, "symmetry": "Bg", "relative_intensity": null, "raman_active": true, "kinetic_energy": "O 48%, Mo 31%, Ca 21%"}, {"frequency_cm-1": 38, "symmetry": "Bg", "relative_intensity": null, "raman_active": true, "kinetic_energy": "O 76%, Mo 24%", "motion": "turns MoO₄ groups"}, {"frequency_cm-1": 49, "symmetry": "Bg", "relative_intensity": null, "raman_active": true, "kinetic_energy": "O 53%, Mo 35%", "motion": "shifts MoO₄ groups"}, {"frequency_cm-1": 52, "symmetry": "Bu (⊥ b)", "relative_intensity": 0, "raman_active": false, "kinetic_energy": "Mo 53%, O 30%, Ca 18%", "motion": "shifts MoO₄ groups"}, {"frequency_cm-1": 53, "symmetry": "Au (∥ b)", "relative_intensity": 0, "raman_active": false, "kinetic_energy": "Mo 53%, O 35%", "motion": "shifts MoO₄ groups"}, {"frequency_cm-1": 59, "symmetry": "Ag", "relative_intensity": null, "raman_active": true, "kinetic_energy": "Mo 53%, O 35%", "motion": "shifts MoO₄ groups"}, {"frequency_cm-1": 73, "symmetry": "Bg", "relative_intensity": null, "raman_active": true, "kinetic_energy": "O 75%, Mo 19%", "motion": "turns MoO₄ groups"}, {"frequency_cm-1": 79, "symmetry": "Bg", "relative_intensity": null, "raman_active": true, "kinetic_energy": "O 44%, Mo 37%, Ca 20%"}, {"frequency_cm-1": 79, "symmetry": "Au (∥ b)", "relative_intensity": 0, "raman_active": false, "kinetic_energy": "O 99%", "motion": "turns MoO₄ groups"}, {"frequency_cm-1": 81, "symmetry": "Ag", "relative_intensity": null, "raman_active": true, "kinetic_energy": "Mo 51%, O 30%, Ca 18%", "motion": "shifts MoO₄ groups"}, {"frequency_cm-1": 103, "symmetry": "Bu (⊥ b)", "relative_intensity": 0, "raman_active": false, "kinetic_energy": "O 55%, Mo 41%", "motion": "shifts MoO₄ groups"}, {"frequency_cm-1": 110, "symmetry": "Bg", "relative_intensity": null, "raman_active": true, "kinetic_energy": "O 76%, Ca 21%", "motion": "turns MoO₄ groups"}, {"frequency_cm-1": 117, "symmetry": "Ag", "relative_intensity": null, "raman_active": true, "kinetic_energy": "Mo 57%, O 32%", "motion": "shifts MoO₄ groups"}, {"frequency_cm-1": 130, "symmetry": "Bu (⊥ b)", "relative_intensity": 0, "raman_active": false, "kinetic_energy": "O 74%, Ca 20%", "motion": "turns MoO₄ groups"}, {"frequency_cm-1": 135, "symmetry": "Au (∥ b)", "relative_intensity": 4, "raman_active": false, "kinetic_energy": "O 85%", "motion": "turns MoO₄ groups"}, {"frequency_cm-1": 136, "symmetry": "Ag", "relative_intensity": null, "raman_active": true, "kinetic_energy": "O 80%", "motion": "turns MoO₄ groups"}, {"frequency_cm-1": 137, "symmetry": "Bu (⊥ b)", "relative_intensity": 7, "raman_active": false, "kinetic_energy": "O 67%, Ca 28%", "motion": "turns MoO₄ groups"}, {"frequency_cm-1": 139, "symmetry": "Ag", "relative_intensity": null, "raman_active": true, "kinetic_energy": "O 73%, Ca 24%", "motion": "turns MoO₄ groups"}, {"frequency_cm-1": 144, "symmetry": "Au (∥ b)", "relative_intensity": 0, "raman_active": false, "kinetic_energy": "O 83%, Ca 16%", "motion": "turns MoO₄ groups"}, {"frequency_cm-1": 147, "symmetry": "Bg", "relative_intensity": null, "raman_active": true, "kinetic_energy": "O 66%, Ca 19%", "motion": "turns MoO₄ groups"}, {"frequency_cm-1": 161, "symmetry": "Bu (⊥ b)", "relative_intensity": 0, "raman_active": false, "kinetic_energy": "O 68%, Ca 21%", "motion": "turns MoO₄ groups"}, {"frequency_cm-1": 226, "symmetry": "Bg", "relative_intensity": null, "raman_active": true, "kinetic_energy": "Ca 66%, O 29%"}, {"frequency_cm-1": 233, "symmetry": "Bu (⊥ b)", "relative_intensity": 25, "raman_active": false, "kinetic_energy": "Ca 67%, O 26%"}, {"frequency_cm-1": 236, "symmetry": "Au (∥ b)", "relative_intensity": 22, "raman_active": false, "kinetic_energy": "Ca 64%, O 25%"}, {"frequency_cm-1": 245, "symmetry": "Bg", "relative_intensity": null, "raman_active": true, "kinetic_energy": "Ca 71%, O 21%"}, {"frequency_cm-1": 248, "symmetry": "Au (∥ b)", "relative_intensity": 7, "raman_active": false, "kinetic_energy": "Ca 68%, O 24%"}, {"frequency_cm-1": 249, "symmetry": "Ag", "relative_intensity": null, "raman_active": true, "kinetic_energy": "Ca 72%, O 16%"}, {"frequency_cm-1": 250, "symmetry": "Bu (⊥ b)", "relative_intensity": 19, "raman_active": false, "kinetic_energy": "Ca 69%, O 24%"}, {"frequency_cm-1": 257, "symmetry": "Bg", "relative_intensity": null, "raman_active": true, "kinetic_energy": "Ca 53%, O 33%"}, {"frequency_cm-1": 263, "symmetry": "Ag", "relative_intensity": null, "raman_active": true, "kinetic_energy": "Ca 78%, O 16%"}, {"frequency_cm-1": 266, "symmetry": "Bu (⊥ b)", "relative_intensity": 10, "raman_active": false, "kinetic_energy": "Ca 62%, O 25%"}, {"frequency_cm-1": 273, "symmetry": "Bu (⊥ b)", "relative_intensity": 12, "raman_active": false, "kinetic_energy": "Ca 54%, O 36%"}, {"frequency_cm-1": 274, "symmetry": "Ag", "relative_intensity": null, "raman_active": true, "kinetic_energy": "Ca 63%, O 31%"}, {"frequency_cm-1": 288, "symmetry": "Au (∥ b)", "relative_intensity": 0, "raman_active": false, "kinetic_energy": "O 90%", "motion": "bends MoO₄ groups"}, {"frequency_cm-1": 289, "symmetry": "Ag", "relative_intensity": null, "raman_active": true, "kinetic_energy": "O 87%", "motion": "bends MoO₄ groups"}, {"frequency_cm-1": 291, "symmetry": "Bu (⊥ b)", "relative_intensity": 1, "raman_active": false, "kinetic_energy": "O 80%", "motion": "bends MoO₄ groups"}, {"frequency_cm-1": 296, "symmetry": "Au (∥ b)", "relative_intensity": 0, "raman_active": false, "kinetic_energy": "O 94%", "motion": "bends MoO₄ groups"}, {"frequency_cm-1": 298, "symmetry": "Bg", "relative_intensity": null, "raman_active": true, "kinetic_energy": "O 82%", "motion": "bends MoO₄ groups"}, {"frequency_cm-1": 304, "symmetry": "Bu (⊥ b)", "relative_intensity": 1, "raman_active": false, "kinetic_energy": "O 79%, Mo 19%", "motion": "bends MoO₄ groups"}, {"frequency_cm-1": 317, "symmetry": "Ag", "relative_intensity": null, "raman_active": true, "kinetic_energy": "O 91%", "motion": "bends MoO₄ groups"}, {"frequency_cm-1": 331, "symmetry": "Ag", "relative_intensity": null, "raman_active": true, "kinetic_energy": "O 94%", "motion": "bends MoO₄ groups"}, {"frequency_cm-1": 334, "symmetry": "Au (∥ b)", "relative_intensity": 2, "raman_active": false, "kinetic_energy": "O 91%", "motion": "bends MoO₄ groups"}, {"frequency_cm-1": 339, "symmetry": "Bg", "relative_intensity": null, "raman_active": true, "kinetic_energy": "O 85%", "motion": "bends MoO₄ groups"}, {"frequency_cm-1": 342, "symmetry": "Ag", "relative_intensity": null, "raman_active": true, "kinetic_energy": "O 87%", "motion": "bends MoO₄ groups"}, {"frequency_cm-1": 348, "symmetry": "Bu (⊥ b)", "relative_intensity": 6, "raman_active": false, "kinetic_energy": "O 82%, Mo 16%", "motion": "bends MoO₄ groups"}, {"frequency_cm-1": 349, "symmetry": "Bg", "relative_intensity": null, "raman_active": true, "kinetic_energy": "O 89%", "motion": "bends MoO₄ groups"}, {"frequency_cm-1": 354, "symmetry": "Au (∥ b)", "relative_intensity": 1, "raman_active": false, "kinetic_energy": "O 90%", "motion": "bends MoO₄ groups"}, {"frequency_cm-1": 359, "symmetry": "Bu (⊥ b)", "relative_intensity": 3, "raman_active": false, "kinetic_energy": "O 87%", "motion": "bends MoO₄ groups"}, {"frequency_cm-1": 361, "symmetry": "Ag", "relative_intensity": null, "raman_active": true, "kinetic_energy": "O 91%", "motion": "bends MoO₄ groups"}, {"frequency_cm-1": 376, "symmetry": "Bg", "relative_intensity": null, "raman_active": true, "kinetic_energy": "O 87%", "motion": "bends MoO₄ groups"}, {"frequency_cm-1": 386, "symmetry": "Au (∥ b)", "relative_intensity": 16, "raman_active": false, "kinetic_energy": "O 91%", "motion": "bends MoO₄ groups"}, {"frequency_cm-1": 392, "symmetry": "Bu (⊥ b)", "relative_intensity": 21, "raman_active": false, "kinetic_energy": "O 85%", "motion": "bends MoO₄ groups"}, {"frequency_cm-1": 397, "symmetry": "Ag", "relative_intensity": null, "raman_active": true, "kinetic_energy": "O 93%", "motion": "bends MoO₄ groups"}, {"frequency_cm-1": 735, "symmetry": "Bu (⊥ b)", "relative_intensity": 100, "raman_active": false, "kinetic_energy": "O 79%, Mo 20%", "motion": "stretches Mo–O antisymmetrically"}, {"frequency_cm-1": 758, "symmetry": "Ag", "relative_intensity": null, "raman_active": true, "kinetic_energy": "O 81%, Mo 19%", "motion": "stretches Mo–O antisymmetrically"}, {"frequency_cm-1": 776, "symmetry": "Bg", "relative_intensity": null, "raman_active": true, "kinetic_energy": "O 77%, Mo 23%", "motion": "stretches Mo–O antisymmetrically"}, {"frequency_cm-1": 809, "symmetry": "Bu (⊥ b)", "relative_intensity": 37, "raman_active": false, "kinetic_energy": "O 79%, Mo 21%", "motion": "stretches Mo–O antisymmetrically"}, {"frequency_cm-1": 811, "symmetry": "Au (∥ b)", "relative_intensity": 38, "raman_active": false, "kinetic_energy": "O 83%, Mo 17%", "motion": "stretches Mo–O antisymmetrically"}, {"frequency_cm-1": 838, "symmetry": "Ag", "relative_intensity": null, "raman_active": true, "kinetic_energy": "O 83%, Mo 16%", "motion": "stretches Mo–O antisymmetrically"}, {"frequency_cm-1": 867, "symmetry": "Bg", "relative_intensity": null, "raman_active": true, "kinetic_energy": "O 80%, Mo 20%", "motion": "stretches Mo–O antisymmetrically"}, {"frequency_cm-1": 882, "symmetry": "Bu (⊥ b)", "relative_intensity": 44, "raman_active": false, "kinetic_energy": "O 80%, Mo 20%", "motion": "stretches Mo–O antisymmetrically"}, {"frequency_cm-1": 899, "symmetry": "Bg", "relative_intensity": null, "raman_active": true, "kinetic_energy": "O 79%, Mo 21%", "motion": "stretches Mo–O antisymmetrically"}, {"frequency_cm-1": 904, "symmetry": "Ag", "relative_intensity": null, "raman_active": true, "kinetic_energy": "O 82%, Mo 18%", "motion": "stretches Mo–O antisymmetrically"}, {"frequency_cm-1": 917, "symmetry": "Au (∥ b)", "relative_intensity": 65, "raman_active": false, "kinetic_energy": "O 82%, Mo 18%", "motion": "stretches Mo–O antisymmetrically"}, {"frequency_cm-1": 918, "symmetry": "Bu (⊥ b)", "relative_intensity": 79, "raman_active": false, "kinetic_energy": "O 82%, Mo 18%", "motion": "stretches Mo–O antisymmetrically"}, {"frequency_cm-1": 950, "symmetry": "Au (∥ b)", "relative_intensity": 19, "raman_active": false, "kinetic_energy": "O 97%", "motion": "stretches Mo–O"}, {"frequency_cm-1": 955, "symmetry": "Ag", "relative_intensity": null, "raman_active": true, "kinetic_energy": "O 97%", "motion": "stretches Mo–O"}, {"frequency_cm-1": 968, "symmetry": "Bu (⊥ b)", "relative_intensity": 11, "raman_active": false, "kinetic_energy": "O 98%", "motion": "stretches Mo–O symmetrically"}, {"frequency_cm-1": 969, "symmetry": "Ag", "relative_intensity": null, "raman_active": true, "kinetic_energy": "O 98%", "motion": "stretches Mo–O symmetrically"}]}, "ground_state": {"method": "r²SCAN", "program": "dft", "energy_above_hull_meV_per_atom": 70, "magnetic_order": "none"}, "notes_on_the_results": {"notes": ["The Born charges, as means over directions and each element's atoms, are 2.89 for Ca, 3.71 for Mo and −1.65 for O. A line's dipole needn't follow from the mean Born charges, since their principal values run from −3.40 to −0.66 for O.", "The lowest vibration at Γ, at 7i cm⁻¹, is too near zero to tell whether the crystal would distort.", "The remaining notes are on the crystal's structure and ground state.", "The crystal lies 70 meV per atom above another structure of this formula, a measured one (COD 1570754) in space group I4_1/a."]}, "run_times": {"this_property": ["r²SCAN DFPT Γ-point phonons, permittivity and Born charges with their ground state (24 atoms, 24 k-points, further k-points of its own for the field's response): 51 s on 16 vCPUs (AMD EPYC)."]}}